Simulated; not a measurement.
{"material": "amorphous Si₈₈Zr₁₂ oxynitride with 80% N", "family": "silicate glasses and oxynitrides", "design": {"base": "Si", "second": "Zr", "second_percent": 12, "third": null, "third_percent": 0, "fourth": null, "fourth_percent": 0, "nitrogen": 80}, "nominal_atomic_percent": {"N": 47.06, "O": 11.76, "Si": 36.24, "Zr": 4.94}, "method": "One cell of this glass, which learned potentials quenched from the melt and DFT then relaxed. One cell's values scatter about the glass's. Springs kept the hot anions from pairing. So fast a quench leaves more disorder than a real glass has, and the composition may really crystallise or unmix. VASP then calculated the cells in r²SCAN+rVV10 at one k-point, without spin. A cell counts as relaxed if no force is over 0.15 eV/Å. A learned potential proposes how the ions follow a strain or a field, and directions in which it slides are pinned. That can leave one cell's modulus a fifth too high. The moduli are Voigt's averages, an upper bound. Neighbours are counted within 1.32 times the cation's usual distance to its three nearest anions, and their means are over the cations. The mean bond length averages each kind of bond's median. The formation energy is from the elements' crystals and molecules, whose runs had their own cutoff and k-meshes, with no correction. The electrons' responses are plain r²SCAN's. The spectrum is of independent electrons on a finer mesh, with the empty bands raised by HSE06's shift. Tauc's line is fitted where α is 30,000 to 200,000 per cm, and no gap is given where it ends well below the cells' lowest transitions. The index is at 633 nm, from ε∞ in a finite field, with that spectrum's dispersion.", "check_against_measurements": {"summary": "Against measurements on dense films and bulk glasses of oxides and oxynitrides, this method's mean error, and its root-mean-square error in a change, were: density 1% low and 5% (45 cases); Young's modulus 18% low and 21% (29 cases); index 1% high and 3% (34 cases); dielectric constant κ 3% low and 37% (76 cases); Tauc gap 13% low and 23% (31 cases, and 1 with no value). Over amorphous materials of all sorts, they were 1% high and 2% for 50 bond lengths, and 1% high and 13% for 53 coordination numbers. No formation energy or thermal conductivity was compared.", "properties": {"density": {"bar": "met", "least_change_taken_as_resolved": "12%"}, "Young's modulus": {"bar": "missed, with an error in a change of 21% (23% among films), against a bar of 11% and 64% for predicting no change", "least_change_taken_as_resolved": "26%"}, "refractive index": {"bar": "missed, with an error in a change of 4.1% among films, against a bar of 3.5% and 19% for predicting no change", "least_change_taken_as_resolved": "7%"}, "dielectric constant κ": {"bar": "missed, with an error in a change of 37% (45% among films), against a bar of 15% and 90% for predicting no change", "least_change_taken_as_resolved": "45%"}, "Tauc gap": {"bar": "missed, with an error in a change of 23%, against a bar of 9% and 39% for predicting no change", "least_change_taken_as_resolved": "26%"}, "mean bond length": {"bar": "missed, with an error in a change of 2.7% among films, against a bar of 2% and 22% for predicting no change", "least_change_taken_as_resolved": "4%"}, "mean coordination number": {"bar": "missed, with an error in a change of 13% (15% among films), against a bar of 10% and 69% for predicting no change", "least_change_taken_as_resolved": "17%"}}}, "atoms_in_the_cell": {"N": 48, "O": 12, "Si": 37, "Zr": 5}, "density_g_per_cm3": 3.315, "youngs_modulus_gpa": 188.886, "mean_coordination": 4.214, "mean_bond_length_angstrom": 1.791, "formation_energy_ev_per_atom": -1.453, "static_dielectric_constant": 9.468, "refractive_index": 2.049, "tauc_gap_ev": 3.86, "bulk_modulus_gpa": 119.151, "shear_modulus_gpa": 76.423, "electronic_dielectric_constant": 4.056, "hse06_gap_between_levels_at_gamma_ev": 3.53, "failures": [], "structure_from_the_learned_potential": {"cubic_cell_side_angstrom": 10.579, "positions_angstrom": {"N": [[9.359, 9.636, 2.485], [7.268, 10.394, 3.635], [4.525, 1.05, 9.132], [3.093, 2.804, 10.561], [0.867, 8.501, 3.825], [8.784, 8.004, 4.869], [8.033, 10.087, 6.638], [4.596, 1.324, 3.702], [6.341, 7.74, 6.678], [0.779, 10.375, 0.168], [3.989, 9.097, 7.511], [2.591, 10.271, 4.721], [2.287, 2.218, 4.96], [2.756, 5.17, 5.667], [5.917, 2.912, 2.28], [6.545, 2.917, 8.123], [4.384, 1.122, 6.52], [3.674, 4.071, 3.584], [8.847, 7.814, 7.747], [5.84, 3.334, 5.234], [0.616, 7.03, 6.109], [2.686, 6.543, 7.818], [3.528, 7.554, 5.247], [7.478, 7.42, 2.939], [0.009, 9.882, 5.747], [8.044, 3.638, 10.479], [9.956, 0.555, 8.229], [9.994, 6.049, 3.126], [1.18, 4.598, 1.397], [3.762, 3.548, 7.855], [0.293, 2.662, 10.112], [0.69, 3.762, 4.007], [2.184, 1.042, 8.422], [5.095, 10.133, 1.741], [5.094, 7.119, 1.28], [1.011, 4.149, 7.42], [0.307, 5.541, 9.652], [0.261, 0.839, 3.502], [8.997, 1.089, 0.969], [3.083, 8.637, 2.499], [3.331, 8.697, 10.271], [5.619, 5.183, 6.739], [8.067, 5.169, 4.993], [5.061, 6.906, 9.06], [9.319, 1.939, 5.652], [5.482, 5.952, 3.953], [5.044, 9.312, 4.567], [1.162, 7.494, 0.987]], "O": [[2.434, 6.275, 3.243], [1.106, 8.48, 8.964], [7.019, 5.189, 1.8], [6.007, 2.269, 0.092], [3.024, 5.821, 10.488], [7.0, 0.298, 9.302], [1.966, 2.147, 2.107], [9.12, 8.994, 10.489], [9.578, 3.304, 2.091], [7.35, 5.598, 8.627], [5.414, 4.659, 0.001], [9.204, 3.87, 8.11]], "Si": [[10.563, 4.613, 2.635], [2.638, 4.752, 7.422], [0.139, 4.054, 8.867], [1.686, 7.627, 2.622], [6.132, 6.371, 7.827], [0.946, 10.158, 4.356], [4.902, 8.493, 6.084], [3.534, 1.063, 5.104], [1.586, 8.84, 10.479], [3.671, 7.86, 8.705], [3.748, 0.234, 7.792], [6.218, 6.453, 2.418], [6.12, 1.6, 9.182], [6.366, 5.014, 5.183], [5.326, 3.436, 6.949], [2.277, 6.811, 6.16], [3.308, 2.277, 8.989], [1.682, 3.085, 0.778], [5.085, 3.009, 3.744], [5.603, 10.453, 3.413], [3.426, 8.935, 4.133], [9.296, 2.673, 0.541], [1.419, 5.909, 0.322], [7.692, 4.02, 8.845], [4.656, 6.069, 10.531], [1.237, 2.131, 3.595], [2.354, 3.866, 4.636], [8.6, 6.431, 3.916], [6.528, 3.835, 0.937], [9.732, 10.103, 0.913], [10.47, 8.246, 5.211], [7.945, 8.418, 6.432], [3.776, 5.774, 4.098], [8.12, 8.928, 3.332], [0.701, 0.848, 9.256], [4.263, 8.686, 1.239], [9.487, 0.419, 6.507]], "Zr": [[8.479, 9.754, 8.76], [8.817, 1.096, 3.095], [9.747, 3.792, 5.851], [0.063, 7.034, 8.156], [4.486, 1.578, 1.287]]}}, "structure_relaxed_by_dft": {"cubic_cell_side_angstrom": 10.573, "positions_angstrom": {"N": [[9.363, 9.635, 2.481], [7.269, 10.392, 3.627], [4.524, 1.052, 9.121], [3.091, 2.799, 10.553], [0.872, 8.495, 3.843], [8.769, 8.002, 4.869], [8.007, 10.089, 6.648], [4.596, 1.328, 3.699], [6.327, 7.741, 6.675], [0.786, 10.372, 0.162], [3.965, 9.086, 7.507], [2.588, 10.274, 4.71], [2.291, 2.222, 4.957], [2.738, 5.167, 5.659], [5.927, 2.895, 2.273], [6.555, 2.911, 8.124], [4.391, 1.106, 6.51], [3.684, 4.074, 3.583], [8.841, 7.807, 7.731], [5.843, 3.343, 5.227], [0.603, 7.03, 6.118], [2.683, 6.528, 7.811], [3.519, 7.555, 5.253], [7.488, 7.413, 2.921], [10.565, 9.892, 5.738], [8.049, 3.641, 10.473], [9.935, 0.556, 8.229], [10.003, 6.056, 3.118], [1.173, 4.59, 1.398], [3.774, 3.544, 7.841], [0.294, 2.661, 10.105], [0.68, 3.752, 4.007], [2.183, 1.034, 8.419], [5.076, 10.138, 1.741], [5.094, 7.116, 1.28], [1.026, 4.112, 7.417], [0.325, 5.532, 9.637], [0.256, 0.836, 3.49], [8.995, 1.083, 0.952], [3.07, 8.618, 2.499], [3.334, 8.693, 10.278], [5.627, 5.186, 6.743], [8.078, 5.167, 4.991], [5.047, 6.903, 9.056], [9.306, 1.948, 5.644], [5.483, 5.966, 3.958], [5.034, 9.304, 4.556], [1.151, 7.492, 0.984]], "O": [[2.424, 6.26, 3.247], [1.143, 8.47, 8.954], [7.015, 5.174, 1.812], [6.011, 2.272, 0.097], [3.021, 5.817, 10.485], [6.989, 0.285, 9.324], [1.963, 2.146, 2.101], [9.137, 8.972, 10.477], [9.566, 3.288, 2.096], [7.347, 5.599, 8.631], [5.413, 4.656, 0.004], [9.207, 3.871, 8.097]], "Si": [[10.552, 4.604, 2.636], [2.643, 4.741, 7.414], [0.15, 4.044, 8.86], [1.667, 7.61, 2.626], [6.128, 6.38, 7.832], [0.943, 10.159, 4.354], [4.889, 8.5, 6.08], [3.535, 1.062, 5.098], [1.596, 8.84, 10.482], [3.647, 7.851, 8.707], [3.743, 0.228, 7.787], [6.217, 6.451, 2.419], [6.12, 1.594, 9.178], [6.369, 5.026, 5.185], [5.339, 3.436, 6.944], [2.264, 6.805, 6.156], [3.305, 2.281, 8.977], [1.679, 3.084, 0.772], [5.09, 3.008, 3.741], [5.608, 10.452, 3.414], [3.408, 8.928, 4.128], [9.294, 2.666, 0.533], [1.416, 5.905, 0.329], [7.692, 4.021, 8.838], [4.654, 6.07, 10.527], [1.235, 2.122, 3.594], [2.351, 3.867, 4.617], [8.604, 6.427, 3.912], [6.528, 3.83, 0.934], [9.737, 10.094, 0.911], [10.453, 8.249, 5.222], [7.925, 8.42, 6.424], [3.778, 5.775, 4.097], [8.12, 8.924, 3.32], [0.697, 0.837, 9.243], [4.258, 8.679, 1.247], [9.459, 0.427, 6.51]], "Zr": [[8.46, 9.734, 8.77], [8.815, 1.106, 3.086], [9.748, 3.792, 5.851], [0.06, 7.045, 8.163], [4.48, 1.58, 1.282]]}}, "run_times": ["melt and quench on the learned potential PET-MAD-S 1.6 (with VASP's single points, to correct its pressure), 6 runs (102 atoms): 6,476 to 6,923 s each on 4 vCPUs (AMD EPYC).", "r²SCAN+rVV10 relaxation in VASP, 6 runs (102 atoms): 184 to 371 s each on 16 vCPUs (AMD EPYC, Intel Xeon).", "r²SCAN response to a field in VASP, 4 runs (102 atoms): 1,332 to 1,871 s each on 16 vCPUs (AMD EPYC, Intel Xeon).", "r²SCAN+rVV10 force constants in VASP, 4 runs (102 atoms): 438 to 684 s each on 16 vCPUs (AMD EPYC, Intel Xeon).", "r²SCAN+rVV10 elastic constants in VASP, 6 runs (102 atoms): 799 to 942 s each on 16 vCPUs (AMD EPYC).", "HSE06 levels in VASP, 4 runs (102 atoms): 92 to 187 s each on 16 vCPUs (AMD EPYC, Intel Xeon).", "r²SCAN optical spectrum in VASP, 4 runs (102 atoms): 299 to 755 s each on 16 vCPUs (AMD EPYC)."]}